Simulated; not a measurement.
{"formula": "GdZnSn2", "space_group": "P4/nmm", "property": "Mössbauer parameters", "of": {"nucleus": "119Sn"}, "method": {"name": "r²SCAN", "program": "dft", "known_error": "In our tests its isomer shifts missed 27 measured ones by 0.12 mm/s on average, and its splittings were typically a quarter off, and too large for tin(II)."}, "notes": ["The parameters are for atoms at rest. Velocities are for the γ ray of 23.87 keV. The splitting has the sign of eQVzz, for the excited level's tabulated quadrupole moment Q of −132 mb (Stone, IAEA, INDC(NDS)-0833, 2021). A site's number counts its element's sites in the structure's order.", "The hyperfine field rests on the calculated magnetic order, leaves out its orbital and dipolar parts, and isn't given as a value. At Sb in Pd₂MnSb it was 15% too large (Phys. Rev. C 13, OSTI 7362589).", "The isomer shift is against CaSnO₃ or SnO₂, from the density at the nucleus by a straight line that is fitted to the measured shifts of 27 sites. How well it ranks similar crystals hasn't been tested.", "Spin–orbit coupling is left out, which can move the gradients at and beside Gd and Sn. In our tests it moved some heavy elements' by next to nothing, and Bi's in Bi₂Se₃ by over half.", "The gradients are those of the magnetic state, whose order, uneven filling of the orbitals or slight distortion can give a site a gradient or an asymmetry that the structure's symmetry forbids.", "The remaining notes are on the crystal's structure and ground state.", "r²SCAN puts grey tin, the reference for Sn, about 0.1 eV per atom too far below white tin, the metal (against the real difference in Mehl et al., arXiv:2010.07168). So a metal's formation energy can be about 0.1 eV too high for each Sn atom, as our fit to measured intermetallics also finds, with a wide scatter. That changes its energy above the hull only where elemental Sn is a competing phase.", "r²SCAN can choose the wrong magnetic order in a metal."], "values": {"sites": {"Sn1": {"isomer_shift_mm_per_s": 2.16, "quadrupole_splitting_mm_per_s": 1.49, "Vzz_1e21_V_per_m2": -18.0, "asymmetry": 0.01, "Vzz_axis": "along c", "contact_hyperfine_field_T": null}, "Sn2": {"isomer_shift_mm_per_s": 2.1, "quadrupole_splitting_mm_per_s": -1.33, "Vzz_1e21_V_per_m2": 16.1, "asymmetry": 0.0, "Vzz_axis": "along c", "contact_hyperfine_field_T": null}}, "mean_isomer_shift_mm_per_s": 2.13}, "structure": {"origin_choice": 2, "cell": {"a": 4.356, "c": 9.943}, "sites": [["Gd", "2c", 0.25, 0.25, 0.2481], ["Zn", "2a", 0.75, 0.25, 0], ["Sn", "2b", 0.75, 0.25, 0.5], ["Sn", "2c", 0.25, 0.25, 0.825]], "relaxed_in": "r²SCAN", "starting_structure": "a calculated one from the Open Quantum Materials Database"}, "ground_state": {"method": "r²SCAN", "program": "dft", "energy_above_hull_meV_per_atom": 23, "magnetic_order": "antiferromagnetic"}, "notes_on_the_results": {"notes": ["At Sn1 the calculation gives a contact hyperfine field of zero.", "At Sn2 the calculation gives a contact hyperfine field of size 2.2 T.", "By Löwdin's projections, Sn1's valence shell holds 1.44 s and 2.66 p electrons, of which the p orbital along the axis of Vzz holds 1.06 electrons, and the two across it 0.80 each on average; Sn2's valence shell holds 1.50 s and 3.28 p electrons, of which the p orbital along the axis of Vzz holds 1.01 electrons, and the two across it 1.13 each on average. These counts move charge from anions to cations, so they compare only between sites with like neighbours, and to about 0.03 electron. In our tests such counts followed large changes of a gradient, but not always those of about 10%. In a few test crystals an s electron was worth about +3.6 mm/s of shift, and a p electron −0.4."]}, "run_times": {"this_property": ["r²SCAN single point with electric field gradients, 2 runs (16 atoms, spin-polarised): 52 s (240 k-points) and 2.3 min (512 k-points) on 16 vCPUs (AMD EPYC).", "r²SCAN single point (16 atoms, 256 k-points, spin-polarised): 1.7 min on 16 vCPUs (AMD EPYC).", "Together these used 78 vCPU-minutes."]}}